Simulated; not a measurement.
{"formula": "RbIO3", "space_group": "R3m", "property": "electric field gradients and quadrupole couplings", "method": {"name": "r²SCAN", "program": "dft", "known_error": "In our tests on 74 crystals, 83 quadrupole couplings of various elements lay typically 10% from the measured ones, and within 25% four times in five, though small ones can be far off."}, "notes": ["The gradients are for atoms at rest. Vzz is the tensor's principal value of largest size. A coupling is the size of eQVzz/h, for the isotope's tabulated quadrupole moment Q (Stone, IAEA, INDC(NDS)-0833, 2021).", "Spin–orbit coupling is left out, which can move the gradients at and beside I. In our tests it moved some heavy elements' by next to nothing, and Bi's in Bi₂Se₃ by over half.", "The remaining notes are on the crystal's structure and ground state.", "The gap in r²SCAN is typically 20 to 30% too narrow, by our tests.", "With spin–orbit coupling a gap in r²SCAN is usually too narrow, so it needn't be nearer the real one than the gap without."], "values": {"sites": {"Rb": {"Vzz_1e21_V_per_m2": 0.57, "asymmetry": 0.0, "isotope": "87Rb", "quadrupole_coupling_size_MHz": 1.86, "highest_NQR_line_MHz": 0.928}, "I": {"Vzz_1e21_V_per_m2": -53.0, "asymmetry": 0.0, "Vzz_axis": "along c", "isotope": "127I", "quadrupole_coupling_size_MHz": 882, "highest_NQR_line_MHz": 265}, "O": {"Vzz_1e21_V_per_m2": 14.1, "asymmetry": 0.07, "isotope": "17O", "quadrupole_coupling_size_MHz": 8.72, "highest_NQR_line_MHz": 2.61}}}, "structure": {"cell": {"a": 6.404, "c": 7.915}, "sites": [["Rb", "3a", 0, 0, 0], ["I", "3a", 0, 0, 0.4878], ["O", "9b", 0.1445, 0.8555, 0.3796]], "relaxed_in": "r²SCAN", "starting_structure": "a calculated one from the Materials Project"}, "ground_state": {"method": "r²SCAN", "program": "dft", "energy_above_hull_meV_per_atom": 0, "magnetic_order": "none"}, "notes_on_the_results": {"notes": ["By Löwdin's projections, I's p orbital along the axis of Vzz holds 1.17 electrons, and the two across it 0.85 each on average. These counts move charge from anions to cations, so they compare only between sites with like neighbours, and to about 0.03 electron. In our tests such counts followed large changes of a gradient, but not always those of about 10%."]}, "run_times": {"this_property": ["r²SCAN single point with electric field gradients (5 atoms, 500 k-points): 8 s on 4 vCPUs (AMD EPYC).", "r²SCAN single point (5 atoms, 500 k-points): 12 s on 4 vCPUs (AMD EPYC).", "Together these used 80 vCPU-seconds."]}}